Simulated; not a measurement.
{"formula": "PbMgF6", "space_group": "R-3", "property": "Seebeck coefficient against doping and temperature", "of": {"carriers": "electrons"}, "method": {"name": "Boltzmann equation at a constant relaxation time, on r²SCAN's bands with spin–orbit coupling", "program": "The DFT code and BoltzTraP2 26.3.1", "known_error": "In our only tests with gaps over 1 eV in r²SCAN, on three oxides and TiCoSb, whose gaps reach 2.2 eV, it fell short of all 14 measured coefficients, typically by a third."}, "notes": ["BoltzTraP2 interpolated the bands from 94 k-points that symmetry leaves distinct, and misses further points near the edges by about 2 meV.", "Each mass is that of one parabolic band with as many electrons and the same conductivity or Seebeck coefficient.", "The values without an axis are for grains of all orientations side by side.", "While one sign of carrier conducts, the coefficient depends on how the relaxation time changes with energy, and not on its length. The second set of values has scattering in proportion to the density of states, which in doped crystals missed measurements by more, nearly always falling short, and sometimes had the wrong sign.", "The highest power factor is sought among the dopings of 10¹⁷ to 10²¹ per cm³ that give the coefficient the carriers' own sign, and leave the Fermi level within 0.5 eV of the gap.", "Doping only moves the Fermi level in the static crystal's bands, which is crude at 10²¹ per cm³. Phonon drag and polarons are left out, and whether the crystal can be so doped or so heated isn't calculated.", "The remaining notes are on the crystal's structure and ground state.", "The gap of a halide in r²SCAN is typically 25 to 35% too narrow, by our tests."], "caution": "The crystal's structure or ground state is in some doubt; see the notes after the results.", "values": {"net_doping_per_cm3": [1e+18, 1e+19, 1e+20, 1e+21], "seebeck_coefficient_microvolt_per_K": {"300 K": [-471, -276, -109, -27], "600 K": [-563, -366, -180, -54], "900 K": [-618, -420, -229, -79]}, "seebeck_coefficient_with_scattering_by_density_of_states_microvolt_per_K": {"300 K": [-418, -227, -72, -5], "600 K": [-508, -312, -131, -13], "900 K": [-560, -362, -172, -25]}, "seebeck_coefficient_by_axis_microvolt_per_K": {"a": {"300 K": [-471, -276, -108, -27], "600 K": [-563, -366, -180, -53], "900 K": [-618, -420, -229, -78]}, "c": {"300 K": [-472, -277, -109, -28], "600 K": [-564, -367, -181, -55], "900 K": [-619, -422, -230, -80]}}, "conductivity_over_relaxation_time_1e18_per_ohm_m_s": {"300 K": [0.032, 0.32, 3.0, 23], "600 K": [0.03, 0.3, 2.9, 22], "900 K": [0.028, 0.28, 2.7, 21]}, "conductivity_over_relaxation_time_by_axis_1e18_per_ohm_m_s": {"a": {"300 K": [0.03, 0.3, 2.9, 21], "600 K": [0.028, 0.28, 2.7, 20], "900 K": [0.026, 0.26, 2.5, 19]}, "c": {"300 K": [0.035, 0.35, 3.4, 25], "600 K": [0.033, 0.33, 3.2, 25], "900 K": [0.031, 0.31, 3.0, 23]}}, "fermi_level_above_the_conduction_band_bottom_eV": {"300 K": [-0.08, -0.01, 0.08, 0.36], "600 K": [-0.21, -0.09, 0.06, 0.35], "900 K": [-0.37, -0.19, 0.01, 0.33]}, "conductivity_mass_in_electron_masses": {"300 K": [0.88, 0.88, 0.92, 1.2], "600 K": [0.94, 0.94, 0.98, 1.3], "900 K": [1.0, 1.0, 1.1, 1.4]}, "seebeck_mass_in_electron_masses": {"300 K": [0.84, 0.84, 0.86, 0.91], "600 K": [0.86, 0.86, 0.87, 0.91], "900 K": [0.88, 0.88, 0.88, 0.91]}, "highest_power_factor_over_relaxation_time_1e10_W_per_m_K2_s": {"300 K": 3.7, "600 K": 9.8, "900 K": 17}, "doping_at_that_power_factor_per_cm3": {"300 K": 6e+19, "600 K": 2e+20, "900 K": 3e+20}, "seebeck_coefficient_at_that_power_factor_microvolt_per_K": {"300 K": -137, "600 K": -140, "900 K": -147}, "gap_of_these_bands_eV": 4.07}, "structure": {"cell": {"a": 5.185, "c": 14.162}, "sites": [["Pb", "3a", 0, 0, 0], ["Mg", "3b", 0, 0, 0.5], ["F", "18f", 0.0093, 0.3714, 0.2482]], "relaxed_in": "r²SCAN", "starting_structure": "a measured one from the Crystallography Open Database"}, "ground_state": {"method": "r²SCAN", "program": "dft", "energy_above_hull_meV_per_atom": 0, "magnetic_order": "none"}, "notes_on_the_results": {"notes": ["The bands have a gap of 4.07 eV, against a gap of 4.05 eV without spin–orbit coupling.", "Within 0.3 eV of their bottom, the conduction bands have minima at Γ (one valley).", "The remaining notes are on the crystal's structure and ground state.", "Learned potentials relaxed some other structures of this formula and put them higher, and DFT didn't calculate them, so one may still be lower."]}, "run_times": {"this_property": ["r²SCAN+SOC single point with band energies, 2 runs (8 atoms, 98 k-points): 6 s (bands at 60 k-points) and 11 s (bands at 66 k-points) on 16 vCPUs (Intel Xeon).", "BoltzTraP2, band interpolation and Boltzmann transport (8 atoms, 13 bands, 94 irreducible k-points): 8 s on 4 vCPUs (AMD EPYC).", "BoltzTraP2, band interpolation and search for valleys (8 atoms, 13 bands, 94 irreducible k-points): 2 s on 4 vCPUs (AMD EPYC).", "Together these used 5.2 vCPU-minutes."]}}